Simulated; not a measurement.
{"formula": "CeAl2", "space_group": "Fd-3m", "property": "the elastic constants, and the bulk, shear and Young's moduli", "method": {"name": "small strains, starting from the crystal as relaxed in vdW-DF3-opt2", "program": "VASP 6.6.1", "run_in": "vdW-DF3-opt2", "as_run": ["VASP strained the relaxed crystal, in vdW-DF3-opt2."], "in_general": "The cell is strained slightly along each independent direction, its atoms are relaxed, and the elastic constants are read from the stresses, in the ground state's own method and magnetic order. The moduli are Hill's means for a dense polycrystal at 0 K. They say how a perfect crystal gives at first, and nothing of when it yields or breaks. Our DFT code, VASP or ABINIT gives the forces and stresses, and our own scripts fit the constants to them. Outside our DFT code they also relax the atoms, and they correct VASP's stress for its cutoff."}, "notes": ["VASP strained the relaxed crystal, in vdW-DF3-opt2."], "structure": {"origin_choice": 2, "cell": {"a": 7.917}, "sites": [["Ce", "8a", 0.125, 0.125, 0.125], ["Al", "16d", 0.5, 0.5, 0.5]], "relaxed_in": "vdW-DF3-opt2", "starting_structure": "a measured one from the Crystallography Open Database"}, "values": {"bulk_modulus_in_GPa": 75, "shear_modulus_in_GPa": 48, "Young's_modulus_in_GPa": 120}, "notes_on_the_results": {"notes": ["Elastic constants in GPa (atoms relaxed under strains of about 2%): C₁₁ = 160, C₁₂ = 32.2, C₄₄ = 40.2.", "A polycrystal, by Hill's mean: bulk modulus 74.8 GPa, shear modulus 48.4 GPa, Young's modulus 120 GPa, Poisson's ratio 0.23."]}, "run_times": {"this_calculation": ["The learned potential PET-OMat, finite-difference Hessian to precondition DFT's relaxation, 3 runs (6 atoms): 1 to 11 s each on 4 vCPUs (AMD EPYC), summing to 22 s.", "VASP, vdW-DF3-opt2 relaxation in a fixed cell for the elastic constants, 3 runs (6 atoms, 12×12×12 k-mesh, spin-polarised): from 3.3 min (1 step) to 12 min (2 steps) on 16 vCPUs, summing to 22 min.", "Together these used 5.8 vCPU-hours."]}}